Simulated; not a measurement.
{"material": "amorphous Ca₂Ga₂O₅ on 4H-SiC", "family": "amorphous insulators on GaN and silicon carbide", "design": {"channel": "4H-SiC", "host": "Ca", "guest": "Ga", "share": 0.5, "nitrogen": 0}, "what": "one cell of amorphous Ca₂Ga₂O₅", "formula": "Ca26Ga26O65", "method": "Quenched from the melt with the learned potential PET-MAD, which also gave the vibrations, and relaxed with its cell in r²SCAN (our DFT code). The gap with vibrations is from one snapshot, so its difference from the gap at rest is noisy. A gap is at Γ. It passes over one filled level for every 20 anions, and up to as many empty ones that are spread over fewer than ten atoms. The optical permittivity is from r²SCAN in VASP.", "check_against_measurements": {"summary": "Barriers for holes were compared with 18 photoemission values from three groups, mostly of simple oxides on GaN. A change of insulator within one group's values was 0.63 eV off, against 1.03 eV for predicting no change, but among the metal oxides alone it was hardly better than predicting no change. Barriers for electrons failed the same check (1.6 eV off, no better than no change), and oxynitrides, the interface's own dipole and the other properties are unchecked.", "properties": {"barrier for holes": {"bar": "missed, with an error in a change of 0.63 eV, where 0.5 was allowed and predicting no change gives 1.03", "least_change_taken_as_resolved": "0.65 eV"}}, "failed": {"barrier for electrons": "an error in a change of 1.63 eV, against a bar of 0.50 and 1.60 for predicting no change"}}, "known_limit": "Against 12 measured cases on GaN and SiC, ten of this method's conduction edges were within about 0.8 eV, as often high as low. MgO's was about 3 eV too low, and that of an oxide of Al and Ti 1.5 eV too high. So a change in the barrier for electrons between insulators was no better than predicting none.", "caveats": ["By our own rule, a cell is partly crystallised if its cations' strongest Bragg peak is over half a perfect crystal's. Glassy ones have 0.15 to 0.4 of it, and some lie between.", "The hybrid's gaps of these glasses can miss those of real films by about 2 eV either way. Silica's is 9.9 eV against a measured 8.9 (Afanas'ev and Stesmans, 2000), and MgO's barriers on GaN are 2.3 eV for holes and 0.1 for electrons, against a measured 1.2 and 2.8 (Supardan and colleagues, 2019)."], "quench_ps": 13.8, "partly_crystallised": false, "density_g_cm3": 3.834, "optical_permittivity_zz": 3.212, "gap_ev": {"r2scan": 2.71, "hse06": 3.758, "dielectric_dependent_pbe0": 5.06, "dielectric_dependent_pbe0_with_vibrations": 4.866}, "cations": {"Ca": {"anions_around": 5.731, "median_bond_angstrom": 2.37}, "Ga": {"anions_around": 4.077, "median_bond_angstrom": 1.86}}, "largest_force_left_ev_angstrom": 0.052, "structure_from_learned_potential": {"lattice_angstrom": [[11.933, 0.0, 0.0], [0.0, 11.933, 0.0], [0.0, 0.0, 11.933]], "sites_fractional": [["O", 0.5, 0.0582, 0.2567], ["O", 0.6881, 0.0037, 0.908], ["O", 0.7277, 0.3163, 0.5107], ["Ga", 0.1621, 0.5532, 0.2802], ["Ca", 0.1255, 0.8523, 0.4222], ["O", 0.2588, 0.7782, 0.5302], ["O", 0.0969, 0.2051, 0.2123], ["Ca", 0.4483, 0.2295, 0.3284], ["Ga", 0.9132, 0.3108, 0.8531], ["Ca", 0.5618, 0.2609, 0.8053], ["O", 0.0324, 0.9999, 0.3521], ["Ca", 0.6879, 0.6513, 0.5603], ["Ca", 0.5787, 0.0815, 0.0517], ["O", 0.4951, 0.9669, 0.4951], ["Ca", 0.91, 0.3452, 0.5485], ["O", 0.9867, 0.2926, 0.715], ["Ca", 0.7207, 0.8003, 0.9146], ["Ga", 0.2173, 0.3828, 0.4519], ["Ca", 0.7343, 0.3378, 0.0499], ["Ca", 0.7352, 0.1394, 0.5482], ["O", 0.2683, 0.3664, 0.5988], ["O", 0.9765, 0.5171, 0.6138], ["O", 0.5136, 0.3788, 0.2309], ["O", 0.1495, 0.0472, 0.8331], ["Ca", 0.3745, 0.8672, 0.9216], ["Ga", 0.9275, 0.5653, 0.7536], ["O", 0.9401, 0.1567, 0.8886], ["O", 0.3435, 0.1125, 0.6534], ["O", 0.929, 0.3212, 0.0426], ["O", 0.4238, 0.9081, 0.7269], ["O", 0.0752, 0.6589, 0.9994], ["Ca", 0.3122, 0.1463, 0.8636], ["O", 0.0657, 0.3771, 0.4227], ["Ga", 0.9561, 0.4432, 0.3226], ["Ga", 0.5282, 0.7916, 0.7272], ["O", 0.7548, 0.3365, 0.8473], ["Ga", 0.6666, 0.5883, 0.097], ["Ga", 0.2006, 0.6356, 0.5262], ["O", 0.5195, 0.6356, 0.0953], ["O", 0.0218, 0.6835, 0.7692], ["O", 0.2778, 0.8879, 0.3075], ["O", 0.0503, 0.9258, 0.6016], ["O", 0.2628, 0.8675, 0.0669], ["O", 0.1945, 0.4968, 0.8785], ["Ga", 0.599, 0.3836, 0.5541], ["Ca", 0.0942, 0.8576, 0.9612], ["Ga", 0.2118, 0.2805, 0.1399], ["O", 0.7211, 0.0327, 0.3846], ["O", 0.2548, 0.6601, 0.2249], ["O", 0.6528, 0.5474, 0.9384], ["O", 0.8252, 0.0115, 0.6718], ["Ga", 0.6994, 0.4757, 0.8037], ["Ga", 0.5067, 0.6163, 0.9395], ["Ca", 0.9016, 0.964, 0.4881], ["Ga", 0.0833, 0.132, 0.9465], ["O", 0.274, 0.2378, 0.4229], ["Ga", 0.2153, 0.8033, 0.1929], ["O", 0.562, 0.2624, 0.992], ["Ga", 0.9426, 0.6208, 0.5002], ["O", 0.26, 0.525, 0.4077], ["O", 0.5971, 0.0958, 0.6911], ["Ca", 0.9155, 0.8291, 0.7111], ["Ca", 0.4111, 0.8029, 0.4349], ["O", 0.4935, 0.2699, 0.5227], ["Ca", 0.9968, 0.1018, 0.6981], ["O", 0.5092, 0.6991, 0.6092], ["O", 0.7419, 0.7275, 0.1101], ["O", 0.0786, 0.6547, 0.4287], ["O", 0.956, 0.4637, 0.8656], ["O", 0.2285, 0.5771, 0.6587], ["O", 0.5896, 0.5098, 0.4704], ["O", 0.0185, 0.5397, 0.2204], ["Ga", 0.95, 0.2397, 0.1691], ["O", 0.5863, 0.427, 0.7059], ["Ca", 0.3921, 0.5277, 0.1965], ["Ca", 0.9468, 0.6914, 0.1235], ["Ca", 0.0706, 0.4648, 0.0235], ["Ga", 0.5728, 0.9804, 0.3635], ["O", 0.9291, 0.1533, 0.5185], ["O", 0.7749, 0.5886, 0.7331], ["Ca", 0.4141, 0.5354, 0.6503], ["Ga", 0.699, 0.9927, 0.7564], ["O", 0.8972, 0.0887, 0.1824], ["Ca", 0.6971, 0.4091, 0.3283], ["O", 0.4111, 0.0393, 0.9834], ["Ca", 0.3347, 0.0204, 0.1595], ["O", 0.2131, 0.427, 0.1912], ["O", 0.3774, 0.3127, 0.8102], ["O", 0.1756, 0.2511, 0.9876], ["Ca", 0.0748, 0.1762, 0.4], ["Ga", 0.4651, 0.3172, 0.0951], ["O", 0.7143, 0.9602, 0.1461], ["Ca", 0.2178, 0.8904, 0.687], ["O", 0.8983, 0.8577, 0.9127], ["O", 0.4167, 0.5605, 0.8354], ["Ga", 0.3381, 0.4368, 0.8885], ["O", 0.3525, 0.22, 0.1573], ["O", 0.8585, 0.52, 0.4136], ["Ga", 0.6697, 0.827, 0.1981], ["O", 0.8618, 0.7455, 0.5372], ["Ga", 0.7532, 0.0854, 0.2414], ["O", 0.8848, 0.3135, 0.2883], ["Ga", 0.3492, 0.2398, 0.5703], ["O", 0.5857, 0.8259, 0.3208], ["Ca", 0.8566, 0.0195, 0.9921], ["O", 0.5301, 0.759, 0.8837], ["Ga", 0.4695, 0.0247, 0.6356], ["Ca", 0.1278, 0.4247, 0.7136], ["O", 0.6774, 0.8396, 0.7255], ["O", 0.7486, 0.4886, 0.1656], ["O", 0.2234, 0.782, 0.8388], ["Ga", 0.1492, 0.649, 0.8572], ["O", 0.0535, 0.8325, 0.1919], ["O", 0.3896, 0.4362, 0.0327], ["O", 0.0619, 0.0226, 0.0553], ["O", 0.6925, 0.2039, 0.1761], ["Ga", 0.0271, 0.9912, 0.2018]]}, "structure_after_r2scan": {"lattice_angstrom": [[11.975, 0.096, -0.237], [0.096, 12.098, -0.02], [-0.237, -0.02, 11.65]], "sites_fractional": [["O", 0.5097, 0.0688, 0.2621], ["O", 0.7026, 0.0122, 0.9126], ["O", 0.7092, 0.3131, 0.5087], ["Ga", 0.1597, 0.5524, 0.2416], ["Ca", 0.1378, 0.8458, 0.4259], ["O", 0.275, 0.743, 0.543], ["O", 0.0809, 0.2118, 0.2155], ["Ca", 0.4375, 0.238, 0.3349], ["Ga", 0.9025, 0.3038, 0.8611], ["Ca", 0.5609, 0.2517, 0.7916], ["O", 0.0711, 0.0118, 0.3686], ["Ca", 0.6967, 0.6431, 0.5413], ["Ca", 0.5837, 0.0796, 0.0486], ["O", 0.4891, 0.9783, 0.5001], ["Ca", 0.9023, 0.3509, 0.5414], ["O", 0.9725, 0.2953, 0.7196], ["Ca", 0.7241, 0.8219, 0.9413], ["Ga", 0.2149, 0.389, 0.4479], ["Ca", 0.7182, 0.3368, 0.0437], ["Ca", 0.7495, 0.1416, 0.553], ["O", 0.2044, 0.2728, 0.5684], ["O", 0.9845, 0.5154, 0.6178], ["O", 0.5118, 0.3707, 0.2238], ["O", 0.1603, 0.053, 0.8434], ["Ca", 0.3781, 0.8594, 0.9249], ["Ga", 0.9215, 0.5573, 0.7544], ["O", 0.9428, 0.1492, 0.8859], ["O", 0.3883, 0.1338, 0.7059], ["O", 0.9099, 0.3103, 0.0399], ["O", 0.4332, 0.903, 0.7238], ["O", 0.0813, 0.6582, 0.0137], ["Ca", 0.3189, 0.1565, 0.8974], ["O", 0.0575, 0.3915, 0.423], ["Ga", 0.9488, 0.4527, 0.3187], ["Ga", 0.5499, 0.7968, 0.7305], ["O", 0.7424, 0.324, 0.8415], ["Ga", 0.6653, 0.5865, 0.097], ["Ga", 0.2079, 0.6139, 0.4984], ["O", 0.5178, 0.6339, 0.092], ["O", 0.0029, 0.6824, 0.7786], ["O", 0.2957, 0.8776, 0.32], ["O", 0.0605, 0.9169, 0.6022], ["O", 0.2678, 0.8736, 0.0711], ["O", 0.1787, 0.5051, 0.8581], ["Ga", 0.5836, 0.3845, 0.553], ["Ca", 0.1005, 0.8708, 0.9693], ["Ga", 0.2084, 0.2832, 0.1691], ["O", 0.7248, 0.0312, 0.392], ["O", 0.2559, 0.6601, 0.2038], ["O", 0.6486, 0.5374, 0.9353], ["O", 0.8431, 0.01, 0.673], ["Ga", 0.6978, 0.4676, 0.7995], ["Ga", 0.5075, 0.6132, 0.9316], ["Ca", 0.9217, 0.9799, 0.4788], ["Ga", 0.0864, 0.1384, 0.9537], ["O", 0.2592, 0.2829, 0.341], ["Ga", 0.2252, 0.8054, 0.1976], ["O", 0.5395, 0.251, 0.9774], ["Ga", 0.946, 0.6202, 0.5032], ["O", 0.2532, 0.5232, 0.3723], ["O", 0.617, 0.0932, 0.6865], ["Ca", 0.9137, 0.8272, 0.6978], ["Ca", 0.4242, 0.8035, 0.4511], ["O", 0.4557, 0.297, 0.5357], ["Ca", 0.0097, 0.1079, 0.7012], ["O", 0.5316, 0.7107, 0.6046], ["O", 0.7381, 0.7217, 0.1235], ["O", 0.0737, 0.6634, 0.4349], ["O", 0.928, 0.4614, 0.8744], ["O", 0.2508, 0.4924, 0.5856], ["O", 0.5738, 0.5107, 0.4686], ["O", 0.0079, 0.5435, 0.2117], ["Ga", 0.9313, 0.2391, 0.178], ["O", 0.5723, 0.4262, 0.7077], ["Ca", 0.3915, 0.5272, 0.1902], ["Ca", 0.9477, 0.7178, 0.1162], ["Ca", 0.0609, 0.4548, 0.0173], ["Ga", 0.5743, 0.9848, 0.3739], ["O", 0.9337, 0.16, 0.5164], ["O", 0.7694, 0.5672, 0.7133], ["Ca", 0.4318, 0.5577, 0.6327], ["Ga", 0.7203, 0.9967, 0.7596], ["O", 0.9019, 0.0804, 0.2082], ["Ca", 0.6901, 0.4093, 0.3287], ["O", 0.4195, 0.024, 0.9902], ["Ca", 0.3462, 0.0185, 0.1653], ["O", 0.2086, 0.4355, 0.1522], ["O", 0.3386, 0.3309, 0.7827], ["O", 0.1657, 0.2607, 0.994], ["Ca", 0.091, 0.1926, 0.4124], ["Ga", 0.4533, 0.315, 0.0854], ["O", 0.7108, 0.9493, 0.1514], ["Ca", 0.2251, 0.8776, 0.6891], ["O", 0.9044, 0.8524, 0.9697], ["O", 0.405, 0.5756, 0.8221], ["Ga", 0.3253, 0.4562, 0.8732], ["O", 0.3476, 0.2147, 0.1379], ["O", 0.8501, 0.5251, 0.4163], ["Ga", 0.6689, 0.8214, 0.2121], ["O", 0.8599, 0.7416, 0.5347], ["Ga", 0.7521, 0.0755, 0.2442], ["O", 0.872, 0.3238, 0.2929], ["Ga", 0.3436, 0.2644, 0.6359], ["O", 0.5882, 0.8299, 0.3358], ["Ca", 0.8665, 0.0301, 0.0102], ["O", 0.5415, 0.7562, 0.8856], ["Ga", 0.4802, 0.0279, 0.6487], ["Ca", 0.1258, 0.4015, 0.6998], ["O", 0.697, 0.8447, 0.7402], ["O", 0.7389, 0.4801, 0.1666], ["O", 0.2156, 0.7778, 0.8414], ["Ga", 0.1333, 0.6544, 0.8692], ["O", 0.0673, 0.8435, 0.2077], ["O", 0.3971, 0.4415, 0.0131], ["O", 0.0679, 0.0309, 0.0652], ["O", 0.7122, 0.1885, 0.1537], ["Ga", 0.0444, 0.0028, 0.216]]}, "run_times": ["r²SCAN and HSE06 on the channel's crystal in our DFT code (8 atoms): 8 s on 16 vCPUs (Intel Xeon).", "melt, quench and vibrations of the glass with PET-MAD, 6 runs (117 atoms): 2,626 to 3,286 s each on 4 vCPUs (AMD EPYC).", "r²SCAN relaxation of the glass in our DFT code, 6 runs (117 atoms): 103 to 549 s each on 16 vCPUs (AMD EPYC, Intel Xeon).", "levels of the glass in our DFT code, once with HSE06 and twice with dielectric-dependent PBE0, 6 runs (117 atoms): 407 to 944 s each on 16 vCPUs (AMD EPYC, Intel Xeon).", "melt and quench of the insulator on the channel with PET-MAD, 10 runs (288 atoms): 777 to 1,536 s each on 16 vCPUs (AMD EPYC, Intel Xeon).", "r²SCAN relaxation of the stack in our DFT code, 10 runs (384 atoms): 217 to 738 s each on 16 vCPUs (AMD EPYC, Intel Xeon)."]}